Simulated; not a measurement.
{"formula": "Y2(CO3)3", "space_group": "I2_13", "property": "point defect", "of": {"defect": "Pm on Y's site"}, "method": {"name": "r²SCAN supercell at one k-point, searched from several starting structures in PBEsol, corrected for its size, and set against HSE06's band edges, with the 4f electrons of Pm held in the core, as many as Pm³⁺ has", "program": "VASP 6.6.1, with our DFT code for the band edges and the permittivity, and pydefect 0.10.1 for the correction", "known_error": "This sort of defect wasn't checked systematically, but donors' levels deeper than 0.1 eV were 0.4 eV from measured ones on average, and anion vacancies' 0.6 eV; any level at which the 4f shell of Pm gains or loses an electron is missing, and so is any charge that needs one; formation energies were 0.5 eV off for Schottky and Frenkel pairs, nearly all in halides, and a like calculation of neutral oxygen vacancies was 0.8 eV off."}, "notes": ["The 4f electrons of Pm are held in the core, so any band edge, level or trapping that they would bring is left out.", "O₂ is taken as no richer than at 1000 K and 1 bar, and all else is at 0 K.", "An electron that might trap itself beside it wasn't sought. Only the nearest neighbours are listed, so longer bonds may be left out. HSE06 often makes so wide a gap too narrow, by a few tenths of an eV or, in the widest, by over 2 eV, so levels may lie further from one edge or both than is given, and one just inside the true gap may be missed. The edges' error also passes into the formation energies of charged states, and of those with a shallow or localised carrier.", "The remaining notes are on the crystal's structure and ground state.", "The gap in r²SCAN is typically 20 to 30% too narrow, by our tests."], "caution": "Some of these results are doubtful; see the notes after them.", "values": {"host_band_gap_eV": 7.73, "stable_charges": [0], "transition_levels": [], "formation_energy_with_fermi_level_at_valence_band_top_eV": {"0": 0.02}, "formation_energy_with_fermi_level_in_mid_gap_eV": 0.02, "growth_for_these_energies": {"favours_the_defect": "most", "chemical_potentials_from_elements_at_0_K_eV": {"Pm": -9.22, "Y": -9.24}, "in_equilibrium_with": ["solid Pm₂(CO₃)₃ (structure by analogy)"]}}, "structure": {"cell": {"a": 9.12}, "sites": [["Y", "8a", 0.0281, 0.0281, 0.0281], ["C", "12b", 0.3371, 0, 0.25], ["O", "12b", 0.4778, 0, 0.25], ["O", "24c", 0.0032, 0.3723, 0.2694]], "relaxed_in": "r²SCAN", "starting_structure": "a guess, made by putting other elements into another crystal's structure, and relaxing or resizing it with learned potentials"}, "ground_state": {"method": "r²SCAN", "program": "our DFT code", "energy_above_hull_meV_per_atom": 0, "magnetic_order": "none"}, "notes_on_the_results": {"notes": ["Charges from +2 to −2 were calculated, in a supercell of 112 atoms whose images lie 12.9 Å apart. There, at one mean-value k-point, away from Γ, VASP relaxed 15 defect structures with PBEsol, and then, with r²SCAN, the best at each charge that the defect held. A relaxation stops, often at its first step in the second functional, once it is predicted to gain under 4 meV more in the first or 8 meV in the second, and that gain is counted. One that runs out of steps may have up to 50 meV left. The size correction (after Kumagai and Oba) uses a static permittivity of 7.4.", "Aligned by the mean electrostatic potential, HSE06's valence-band top lies 0.86 eV below r²SCAN's, and its conduction-band bottom 0.44 eV above r²SCAN's, whose gap is 6.43 eV with the supercell's settings. Unless it is said below, a deep level stays put while those edges move, so its depth changes by that edge's shift.", "At a charge of 0, it has 9 O at 2.40 to 2.58 Å and 3 C at 2.87 Å, where Y had 9 O at 2.35 to 2.55 Å and 3 C at 2.83 Å. At a charge of +1 the defect has the localised hole. 65% of its orbital is on one O, with 29% in all on two more O nearby. The first O's bond to C, of 1.28 Å, lengthens by 0.02 Å, its bond to Y, of 2.34 Å, lengthens by 0.95 Å, and its bond to Pm, of 2.45 Å, lengthens by 0.20 Å. The O moves 0.91 Å relative to those neighbours.", "The following capture's numbers are only for information, and aren't settled, since the energy of one of its two charges isn't. At a charge of +1 the defect can capture an electron from the conduction-band bottom, which frees 6.30 eV. The atoms then move, by 7.7 amu^½ Å in mass-weighted distance, and give 2.04 eV to phonons, so the emission peaks at 4.26 eV. Of that relaxation, 0.39 eV is the correction for the cell's size, mostly for the ions' polarisation beyond it. The motion and its forces are only those within the cell. By the forces that set off that motion, the phonons' mean energy is 71 meV, and so the Huang–Rhys factor is 29. That makes the band 0.90 eV wide at half its height in the cold, and 0.96 eV at 300 K. The two states' parabolas cross 2.2 eV up, which is the classical barrier to capture without light. Any error in HSE06's gap passes into these energies.", "A hole traps itself beside it by 1.43 eV, and in the perfect crystal by 1.45 eV, so the defect hardly binds it, and the energy and levels at a charge of +1 aren't counted.", "These numbers aren't settled, and are only for information. With the Fermi level at the valence-band top, the formation energy came out at −1.41 eV at a charge of +1. A localised carrier's energy is from an orbital of the distorted cell without it, and moves with its band edge from r²SCAN to HSE06. Counted from the valence-band top, the runs put the level (+1/0) at 1.43 eV."]}, "run_times": {"this_property": ["Our DFT code, r²SCAN single point (28 atoms, 3×3×3 k-mesh): 11 s on 4 vCPUs (AMD EPYC).", "Our DFT code, HSE06 single point with band energies (28 atoms, 3×3×3 k-mesh, bands at 3 k-points): 75 s on 16 vCPUs (AMD EPYC).", "Our DFT code, r²SCAN single point with band energies (28 atoms, 4×4×4 k-mesh, bands at 4 k-points): 17 s on 4 vCPUs (AMD EPYC).", "Our DFT code, r²SCAN DFPT Γ-point phonons, permittivity and Born charges with their ground state (28 atoms, 3×3×3 k-mesh, further k-points of its own for the field's response): 43 s on 16 vCPUs (AMD EPYC).", "pydefect, finite-size charge corrections, 18 runs: 2 to 3 s each on 4 vCPUs, summing to 38 s.", "Its runs, timed or not, include those on the perfect crystal, and any on an element, but not those behind its hull of competing phases."]}}